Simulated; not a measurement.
{"formula": "Ti3TaIr2", "space_group": "P4/mmm", "property": "optical response and colour of a metal", "method": {"name": "r²SCAN", "program": "dft", "known_error": "In our tests on 21 metals, its reflectance near 633 nm missed the measured one by 4 percentage points in the median, but by 19 to 28 in copper, TiN and AuAl₂, and in an earlier test by 38 in VN."}, "notes": ["The spectrum is that of independent particles, without local fields or spin–orbit coupling. The free electrons' damping isn't calculated, but taken as 0.1 eV. The transitions between bands are smeared by 0.1 eV, and their lifetimes, which would smooth peaks and dips, are left out.", "A reflectance is a flat surface's at normal incidence, and the colour is that of its mirror reflection in daylight. They and ε are means over polarisations. The film is free-standing and has that mean ε, and the sunlight is AM1.5G. The sphere is far smaller than the wavelength, and a value for a range is a mean over photon energy. The dip is the lowest clear local minimum from 390 to 750 nm, and its place is only rough.", "The lowest plasmon is taken as the first energy at which ε₁ rises through zero with an ε₂ under 2, or under 5 if that zero is sharp. The strongest peak of energy loss can lie far higher. Over 8 eV ε₁ often grazes zero, so the plasmon can be many eV wide, and another zero could have counted. Its energy hasn't been tested against measurement."], "structure": {"cell": {"a": 3.124, "c": 9.604}, "sites": [["Ti", "1a", 0, 0, 0], ["Ti", "2g", 0, 0, 0.3223], ["Ta", "1d", 0.5, 0.5, 0.5], ["Ir", "2h", 0.5, 0.5, 0.1568]], "relaxed_in": "r²SCAN", "starting_structure": "a calculated one from the Alexandria database"}, "values": {"unscreened_plasma_energy_of_free_electrons_eV": 4.23, "least_unscreened_plasma_energy_over_polarisations_eV": 2.28, "polarisation_of_plasmon_and_onset": "across c", "lowest_plasmon_eV": 11.84, "interband_onset_eV": null, "reflectance_percent": {"450 nm": 53, "550 nm": 49, "633 nm": 54, "650 nm": 55}, "permittivity_at_633_nm": {"ε1": 0.78, "ε2": 21}, "dip_in_reflectance": {"wavelength_nm": 400, "reflectance_percent": 48}, "interband_ε2": {"0.5 eV": 74, "0.75 eV": 51, "1 eV": 46, "1.25 eV": 37, "1.5 eV": 27, "2 eV": 20, "3 eV": 18, "5 eV": 13}, "colour_CIELAB": {"L*": 76, "a*": 4, "b*": -2, "C*": 4}, "sunlight_absorbed_by_an_opaque_piece_percent": 40, "daylight_through_a_10_nm_film_percent": 23, "width_of_hyperbolic_range_eV": 0.0, "absorption_of_a_small_sphere_in_water_um2_per_um3": {"400 to 700 nm": 12, "700 to 1350 nm": 4.4}, "mean_interband_ε2_from_800_to_2500_nm": 45}, "ground_state": {"method": "r²SCAN", "program": "dft", "energy_above_hull_meV_per_atom": 85, "magnetic_order": "none"}, "notes_on_the_results": {"notes": ["The free electrons' plasma energy is 4.23 eV (4.9 across c and 2.3 along c). The plasmon is given for light polarised across c, where the crystal conducts best. That polarisation's ε₁ first rises through zero at 1.99 eV, but with an ε₂ of 17 that is too damped to count as a plasmon. The lowest zero that is sharp, or has little loss, is the plasmon at 11.84 eV.", "Up to 8 eV, the mean ε₂ of the transitions between bands has a local peak of 23 at 3.5 eV. For light polarised across c, the ε₂ of the transitions between bands is already over 1 at 0.3 eV, the lowest energy that is looked at, so no onset is given. A clear window, in which it stays under 1 just above the plasmon, is looked for only where the plasmon lies under 5 eV.", "At 633 nm, by axis, ε is −0.86 + 18i across c and 4.0 + 29i along c. Depending on the polarisation, it reflects 52% across c and 57% along c, a contrast of 5 points.", "The absorption of a small sphere of it in water has no strong, clear peak between 0.5 and 5 eV, but rises to 38 μm² per μm³ by 5 eV. The sphere's plasmon needs ε₁ near −3.5 and a small ε₂.", "From 0.52 eV to 1.99 eV, ε₁ is negative for one polarisation and positive for another, and that is the widest of several such stretches. But to count as hyperbolic it has to be larger in size than ε₂ in both, and no such range is 0.05 eV wide. Within that stretch it comes nearest at 0.84 eV, where ε is −22 + 53i across c and 16 + 47i along c."]}, "run_times": {"this_property": ["r²SCAN single point with independent-particle optics (6 atoms, 588 k-points, 147-point k-mesh for the optics, 103 bands, k·p interpolation between the k-points): 78 s on 4 vCPUs (Intel Xeon)."]}}